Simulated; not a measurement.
{"formula": "Mn2CuZn6", "space_group": "P6/mmm", "property": "magnetic moments under pressure", "method": {"name": "r²SCAN, from cells of slightly less and more volume with the shape and atoms relaxed, at 0 K", "program": "dft", "known_error": "In our tests of r²SCAN on three strongly magnetic metals, the net moment's fall with pressure was within 12% of the measured one in two of them, but three times too small in YFe₂, and in 29 crystals whose d ln m/d ln V was 1 or more, another meta-GGA found no magnetic order in half, and typically differed by a factor of two in the rest."}, "notes": ["The remaining notes are on the crystal's structure and ground state.", "r²SCAN can give a metal moments that are too large, or that the real one lacks, and can choose the wrong order."], "caution": "The crystal's structure or ground state is in some doubt; see the notes after the results.", "values": {"log_moment_slope_with_log_volume": 0.55, "hydrostatic_bulk_modulus_GPa": 99.7}, "structure": {"cell": {"a": 7.309, "c": 2.699}, "sites": [["Mn", "2c", "1/3", "2/3", 0], ["Cu", "1a", 0, 0, 0], ["Zn", "6k", 0.3313, 0, 0.5]], "relaxed_in": "r²SCAN", "starting_structure": "a calculated one from the Alexandria database"}, "ground_state": {"method": "r²SCAN", "program": "dft", "energy_above_hull_meV_per_atom": 41, "magnetic_order": "antiferromagnetic"}, "notes_on_the_results": {"notes": ["With 2% less and more volume (steps of 0.02 in ln V), and the shape and atoms relaxed, in the same magnetic order, the pressure changes by +2.08 and −1.91 GPa, which is a bulk modulus of 99.7 GPa. Each 1% of volume changes a by 0.29% and c by 0.42%.", "The integral of the spin density's size, which is 0.95 μB per atom, changes by −1.14% when squeezed and by +1.06% when stretched, so d ln m/d ln V is 0.55.", "The remaining notes are on the crystal's structure and ground state.", "In its magnetic order, a distortion strains the crystal by up to 0.2%, which is averaged out in the structure that is given."]}, "run_times": {"this_property": ["r²SCAN relaxation in a fixed cell, 8 runs (18 atoms, 360 k-points, spin-polarised): from 19 s (1 step) to 74 s (3 steps) on 16 vCPUs, summing to 4.6 min."]}}